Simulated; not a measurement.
{"formula": "Cs2TiF6", "space_group": "Fm-3m", "property": "Bader charges", "method": {"name": "r²SCAN, with Bader's analysis of the density", "program": "our DFT code", "known_error": "In our tests on over 100 crystals, our DFT code's and VASP's mean charges of an element differed by 0.01 e in the median, and by about 0.3 e at most, in perchlorates, where our DFT code's match a calculation with all the electrons."}, "notes": ["A Bader charge is not an oxidation state: in a salt it's usually smaller, and in an alloy it also counts how the atoms share the space.", "Our own script averages the atoms' charges, and gives any maximum of the density on a bond between two like atoms of a non-metal or metalloid to those atoms.", "The remaining notes are on the crystal's structure and ground state.", "The gap of a halide in r²SCAN is typically 25 to 35% too narrow, by our tests."], "values": {"mean_charges_e": {"Cs": 0.94, "Ti": 2.52, "F": -0.73}, "mean_basin_volumes_Å3": {"Cs": 35.3, "Ti": 6.4, "F": 16.3}}, "structure": {"cell": {"a": 9.034}, "sites": [["Cs", "8c", 0.25, 0.25, 0.25], ["Ti", "4a", 0, 0, 0], ["F", "24e", 0.2074, 0, 0]], "relaxed_in": "r²SCAN", "starting_structure": "a calculated one from the Materials Cloud three-dimensional crystals database, as copied in the data set Massive Atomic Diversity"}, "ground_state": {"method": "r²SCAN", "program": "our DFT code", "energy_above_hull_meV_per_atom": 7, "magnetic_order": "none"}, "notes_on_the_results": {"notes": ["The basins leave out 5% of the cell, where the density is under 0.001 electrons per bohr³.", "The remaining notes are on the crystal's structure and ground state.", "The crystal lies 7 meV per atom above another structure of this formula, a measured one (COD 1567265) in space group P-3m1."]}, "run_times": {"this_property": ["Our DFT code, r²SCAN single point with Bader charges (9 atoms, 6×6×6 k-mesh): 9 s on 4 vCPUs (AMD EPYC)."]}}